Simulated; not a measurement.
{"material": "amorphous Si₂₅Te₄₀Se₃₅", "nominal_atomic_percent": {"Se": 35.0, "Si": 25.0, "Te": 40.0}, "how_its_cells_were_made": "A learned potential (a NEP) cooled 6 melts of about 100 atoms (starting temperature 1200 K) at 0.7 K/ps, under 0.3 GPa, and another, PET-MAD, annealed them. VASP, in r²SCAN+rVV10 without spin, then relaxed each glass's atoms and volume at 0 K. The melts were cooled under a load, which was chosen to bring six trial glasses near their measured densities. So fast a quench leaves more disorder than a real glass has, and the composition may really crystallise or unmix.", "cells": 6, "density": {"method": "The volume that VASP's r²SCAN+rVV10 gave after the learned potential's quench.", "known_error": "It was about 4% under the measured density in 32 chalcogenide glasses and films.", "g_per_cm3": 4.16}, "thermal_conductivity": {"method": "Calculated by the harmonic theory of Allen and Feldman, in r²SCAN+rVV10 without spin, by our plane-wave PAW DFT code. That relaxed each cell's atoms again at its volume, to 0.003 eV/Å, and found its force constants by perturbation theory, at 300 eV and Γ. They were interpolated to 4×4×4 wavevectors, with the long-ranged forces of the Born charges. Those forces are left out in cell 2, where the filled and empty levels at that k-point, which may be a defect's, lie within 0.5 eV, and the levels there are smeared by 0.05 eV. A mode's diffusivity sums its couplings to the others by the heat flux, and we gave that sum's delta function a Gaussian's standard deviation of 0.38 to 0.39 meV, which is four spacings of the lower half of the modes. The modes have Bose–Einstein statistics, and the structure is frozen at every temperature. Anharmonicity, the long free paths of sound waves, any electrons' heat and a film's interfaces are left out.", "known_error": "It usually reads low, and it failed its check on changes. For about 35 chalcogenide glasses and films at room temperature, it gave a median of about 0.75 of the measured value, and 0.6 to 1.15 for eight in ten. Most bulk selenides read about 0.7, as did Ge₂Sb₂Te₅, the best-measured film, while one laboratory's films and two Te-rich glasses mostly read high. It followed the changes among bulk Ge–Ga–Se glasses, but among like tellurides it did worse than assuming none. Other temperatures are unchecked, and many such glasses soften or crystallise below 600 K.", "numerical_tests": "In tests on about ten chalcogenide cells, another k-point moved the value at 300 K by up to 4%, and the recommended 500 eV by about 1% at most. Leaving out the Born charges' forces lowered it by 2 to 6%. VASP's force constants, with our own sum, gave 7% more in one cell. Twice the atoms moved GeSe₂'s by −1 ± 3%.", "cautions": ["Some of these results are doubtful; see the notes after them."], "at_300_k_w_per_m_k": 0.117, "its_standard_error_over_the_cells": 0.004, "by_cell_at_300_k_w_per_m_k": {"1": 0.117, "2": 0.117, "3": 0.107, "4": 0.107, "5": 0.134, "6": 0.12}, "thermal_diffusivity_at_300_k_mm2_per_s": 0.105, "by_temperature_w_per_m_k": {"100 K": 0.104, "150 K": 0.11, "200 K": 0.114, "250 K": 0.116, "300 K": 0.117, "400 K": 0.119, "500 K": 0.119, "600 K": 0.12}, "notes_on_the_results": {"cautions": ["In cells 2 and 6, some interpolated modes away from Γ are imaginary, and are left out."]}}, "minimum_thermal_conductivity": {"method": "Cahill and Pohl's formula, for comparison, with the speeds of sound from Voigt's averages of VASP's r²SCAN+rVV10 elastic constants. For those a learned potential proposed how the ions follow a strain.", "known_error": "It reads high. For about 35 chalcogenides, the value at 300 K was a median 1.3 times the measured one, and 1.1 to 2.1 for eight in ten. Such cells' Young's moduli average about 14% under the measured ones, so the speeds are probably a little low.", "longitudinal_and_transverse_speeds_km_per_s": [2.06, 1.12], "at_300_k_w_per_m_k": 0.22, "at_high_temperature_w_per_m_k": 0.23}, "thermodynamics": {"method": "Our harmonic sums over the same r²SCAN+rVV10 modes of our DFT code, at constant volume.", "known_error": "They weren't checked against measurements. They leave out anharmonicity, expansion, the glass transition and the configurational entropy.", "heat_capacity_j_per_g_k": {"100 K": 0.189, "150 K": 0.224, "200 K": 0.246, "250 K": 0.259, "300 K": 0.267, "400 K": 0.277, "500 K": 0.282, "600 K": 0.284}, "vibrational_entropy_at_300_k_j_per_k_and_mole_of_atoms": 40.4, "zero_point_energy_mev_per_atom": 31.9}, "vibrations": {"method": "Our sums over the same harmonic r²SCAN+rVV10 modes and Allen–Feldman diffusivities of our DFT code, with the cells pooled. A participation ratio is 1 where all atoms share a mode's energy equally.", "known_error": "They weren't checked against measurements. In four cells of various glasses, VASP's wavenumbers agreed within about 5 cm⁻¹ (root mean square). So small a cell describes the lowest band poorly, and overstates a localised mode's participation ratio.", "columns": ["per cent of the modes", "their mean diffusivity in mm²/s", "per cent of the conductivity at 300 K", "their mean participation ratio at Γ", "per cent of the infrared intensity at Γ, by the Born charges of cells 1, 3, 4, 5 and 6"], "by_wavenumber_per_cm": {"0 to 50": [18.6, 0.265, 50.8, 0.36, 0.8], "50 to 100": [25.5, 0.124, 32.3, 0.36, 2.6], "100 to 150": [14.2, 0.051, 7.3, 0.24, 3.5], "150 to 200": [12.6, 0.016, 1.9, 0.1, 3.3], "200 to 250": [4.0, 0.005, 0.2, 0.06, 0.6], "250 to 300": [0.6, 0.003, 0.0, 0.04, 1.5], "300 to 350": [4.8, 0.013, 0.5, 0.05, 15.7], "350 to 400": [8.7, 0.066, 4.5, 0.1, 51.6], "400 to 450": [6.8, 0.034, 1.7, 0.09, 13.8], "450 to 500": [3.9, 0.02, 0.5, 0.07, 6.4], "500 to 550": [0.2, 0.0, 0.0, 0.02, 0.1]}}, "dielectric_response": {"method": "Perturbation theory in r²SCAN+rVV10 by our DFT code, on one shifted k-point, with the ions' part from the harmonic modes at Γ. One soft mode can dominate that part in a cell, so these are medians over cells 1, 3, 4, 5 and 6.", "known_error": "These weren't checked against measurements, and defect levels in a quenched cell's gap can inflate them. In 99 chalcogenide cells the electronic constant was a median 6% above that of a method in VASP, and the static one 9%. In cell 1, the program warned that the k-points may be too few for this response.", "electronic_dielectric_constant": 6.92, "static_dielectric_constant": 9.02, "mean_born_charges_e": {"Se": -1.3, "Si": 2.19, "Te": -0.24}}, "run_times": ["r²SCAN+rVV10 relaxation, perturbation theory with a field and Allen–Feldman sums in our DFT code, 5 runs (100 atoms): 1,062 to 2,286 s each on 16 vCPUs (AMD EPYC).", "r²SCAN+rVV10 relaxation, perturbation theory and Allen–Feldman sums in our DFT code (100 atoms): 991 s on 16 vCPUs (AMD EPYC)."]}